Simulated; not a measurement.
{"step": "RuO(OH)* → RuO2* + H*", "face": "RuAl(100)", "about": "Part of a network of reactions for the thermal atomic layer deposition of RuAl on itself. The slab was cut from the crystal at rev-vdW-DF2's lattice (a = 2.993 Å), and is 8.8 Å thick, with its lowest 57% of atoms held and Al outermost. In rev-vdW-DF2 it had the lowest surface energy of 8 endings of 5 low-index faces that aren't polar, each in its smallest cell, at chemical potentials midway between those of the film's equilibria with its two neighbouring solids. In rev-vdW-DF2's tests of this slab with Cl, CO and an adatom, a finer k-mesh than the energies' moved an energy of adsorption by up to 0.02 eV (0.9%), a wider cell (where the site was the same) by 0.02 eV (0.9%), and more held layers by 0.02 eV (1.2%), where the percentages are of those energies' mean size.", "method": "Plane-wave PAW DFT in our DFT code. rev-vdW-DF2 made the structures and vibrations, from starts that learned potentials proposed, and r²SCAN+rVV10, optB88-vdW and RPBE are single points on those structures. optB88-vdW is close kin to rev-vdW-DF2, so their agreement shows little, and RPBE has no dispersion, so it binds large fragments too weakly. A star marks what is adsorbed. Each fragment is alone in its cell on a clean face, where a film that grows is crowded and rough. Energies are electronic, with no zero-point energy unless they say so. The slab is Al48Ru36, with its lowest 48 atoms held, in a cell of 1.07 nm² by 25 Å, with a dipole correction. Its k-mesh is 2×2 shifted for structures and 3×3 for energies, which are extrapolated from a Gaussian smearing of 0.2 eV. Each energy had a search for lower electronic states. rev-vdW-DF2's also tested for a magnet, and the other methods have spin only where it found one. Wavenumbers are with the slab held still, so by the reduced mass the stretch of a bond to one of its atoms is too low, by up to about half where that atom is much the lighter. Reactants and products are each at their lowest found, and apart, from runs that aren't among those timed here. Atoms count as bonded within 1.22 times the sum of their covalent radii plus 0.1 Å, and hollows of different stacking aren't told apart.", "search": "The learned potential PET-MAD began 18 scans and 40 guesses with the bonds half made, and refined the lowest, which it also tried at 24 other places. Another learned potential climbed from 32 copies of the lowest tops. DFT tried 3 of the lowest paths, and a lower one may exist. Moves between sites and conformers are taken to be faster than the step. One calculator jumped between all these structures, which is the likely cause of any warning on its trajectory's energy.", "known_errors": ["Against 15 barriers of small molecules on Ru, Rh, Ir and NiAl, derived from measurements (three are those of functionals that match molecular beams, one of them RPBE), the mean absolute error was 0.41 eV (46% of the mean size) in rev-vdW-DF2, 0.50 (55%) in r²SCAN+rVV10, 0.35 (39%) in optB88-vdW and 0.16 (18%) in RPBE. On average rev-vdW-DF2 put the 7 from the gas 0.56 eV (77%) too low, the 5 splittings on the surface 0.29 eV (31%) too low and the 3 recombinations 0.28 eV (22%) too high. In rev-vdW-DF2, 29 differences between them of over 0.2 eV (0.87 on average) were 58% off, and 86% had the right sign. So rev-vdW-DF2 missed our pass mark (0.2 eV and 25%, with differences under 50% off and 85% right in sign). RPBE met it. Trends between faces are barely tested. No measured case had a halogen, a precursor or a large ligand, or was on Mo or a silicide.", "In all 26 whole reactions that were checked against tabulated enthalpies (of metal halides, carbonyls and RuO₄), all four methods put the way from the gaseous precursor to the film too far uphill, by a mean 1.6 to 1.9 eV a molecule (47% to 57% of the mean size). Their spread doesn't show this error, and how it's shared among the steps is unknown.", "A random 162 steps were searched again on PET-MAD alone, about three times as hard and from another seed. In rev-vdW-DF2 its top was over 0.1 eV lower (about 14% of a typical barrier) in 24, and that much higher in 11. Only 10 of the lower ones were converged saddles that lead to the products, and those were at most 0.5 eV lower.", "As a test of the program alone, VASP made r²SCAN+rVV10 single points on the same structures for 1099 steps of smaller fragments without spin. Its barriers differed from our DFT code's by a mean 0.004 eV (0.6% of their mean size), and by at most 0.03."], "outcome": "The top is a saddle that was converged on DFT's forces, with a negative curvature along its mode. DFT relaxations from its two sides gave the structures before and after it. Those could stop at 0.05 eV/Å, so either may be a shelf and no true minimum.", "top_above_the_reactants_eV": {"rev-vdW-DF2": 1.0, "r²SCAN+rVV10": 1.01, "optB88-vdW": 1.07, "RPBE": 1.11, "range": "0.11 eV, 11% of their mean size (0.07 eV without RPBE)"}, "reaction_energy_eV": {"rev-vdW-DF2": 0.08, "r²SCAN+rVV10": 0.2, "optB88-vdW": -0.02, "RPBE": 0.03, "range": "0.22 eV, of values near zero (0.22 eV without RPBE)", "signs": "too near zero to tell"}, "rates": {"about": "By transition-state theory, at kT/h over the highest in free energy of the top and the two sides, with no tunnelling, diffusion or count of equivalent paths. Where two fragments meet, a constant is per site, and is to be multiplied by both coverages. The adsorbate's atoms vibrate harmonically on a rigid slab, with imaginary modes and those under 50 cm⁻¹ raised to that, which understates the entropy of what is loosely bound.", "°C": [200, 300, 400], "forward": {"rev-vdW-DF2_zero_point_change_to_the_top_eV": -0.17, "rev-vdW-DF2_prefactor_over_the_top_at_300_°C_per_s": "3.7e+12", "log10_rate_constant_per_s": {"rev-vdW-DF2": [3.6, 5.2, 6.3], "r²SCAN+rVV10": [3.5, 5.1, 6.3], "optB88-vdW": [2.9, 4.6, 5.8], "RPBE": [2.5, 4.3, 5.6], "range": [1.1, 0.9, 0.7], "range_without_RPBE": [0.7, 0.6, 0.5]}}, "backward": {"rev-vdW-DF2_zero_point_change_to_the_top_eV": -0.04, "rev-vdW-DF2_prefactor_over_the_top_at_300_°C_per_s": "4.5e+12", "log10_rate_constant_per_s": {"rev-vdW-DF2": [3.2, 4.9, 6.1], "r²SCAN+rVV10": [4.5, 5.9, 6.9], "optB88-vdW": [1.5, 3.5, 4.8], "RPBE": [1.6, 3.6, 5.0], "range": [3.0, 2.4, 2.1], "range_without_RPBE": [3.0, 2.4, 2.1]}}}, "in_rev-vdW-DF2": {"apart": {"RuO(OH)*": "Ru to 4 Al and 1 Ru; O to 1 Al (×2)", "RuO2*": "Ru to 4 Al and 1 Ru; O to 1 Al (×2)", "H*": "H to 1 Al"}, "along_the_path": {"before": {"eV_against_the_top_on_the_structures_mesh": -1.01, "parting_O2–H3_Å": 0.97, "bonded": "Ru to 4 Al and 1 Ru; O to 1 Al (×2)"}, "top": {"eV_against_the_top_on_the_structures_mesh": 0.0, "parting_O2–H3_Å": 1.35, "bonded": "Ru to 4 Al and 1 Ru; O to 1 Al (×2); H to 1 Al"}, "after": {"eV_against_the_top_on_the_structures_mesh": -0.9, "parting_O2–H3_Å": 2.61, "bonded": "Ru to 4 Al and 1 Ru; O to 1 Al (×2); H to 1 Ru"}}, "at_the_top": {"bonds_to_the_slab_Å": {"Ru1–Al(s)": [2.55, 2.62, 2.64, 2.68], "Ru1–Ru(s)": [2.85], "O2–Al(s)": [1.82], "H3–Al(s)": [1.95], "O4–Al(s)": [1.79]}, "own_bonds_Å": {"Ru1–O2": 2.0, "Ru1–O4": 1.88}, "bader_charge_e": -2.51, "bader_charges_e": {"Ru1": -0.15, "O2": -1.23, "H3": 0.07, "O4": -1.21}, "work_function_eV": {"clean": 3.36, "with_it": 4.16}, "d_band_centre_of_the_bonded_atoms_when_clean_eV": -1.24, "moment_of_the_cell_μB": 1.56, "largest_move_of_a_slab_atom_Å": 0.21, "wavenumbers_cm-1": "1429i 105 116 150 161 238 443 489 546 629 850 1104", "structure_Å": "Ru1 0.00 0.00 1.61; O2 -0.97 1.74 1.71; H3 -1.99 1.73 0.84; O4 0.56 -1.76 1.93; Ru(s) 0.07 0.00 -1.24; Al(s) -1.98 -0.47 0.07; Al(s) 0.53 -2.16 0.18; Al(s) -0.25 2.21 0.11; Al(s) 2.10 0.43 0.11"}}, "run_times": ["a search for a fragment's poses with the learned potential PET-MAD (88 atoms): 347 s on 16 vCPUs (AMD EPYC).", "a search for a step's saddles with the learned potential PET-MAD (88 atoms): 715 s on 16 vCPUs (AMD EPYC).", "rev-vdW-DF2 search for a saddle and its ends in our DFT code, with the learned potential PET-MAD choosing the steps (88 atoms): 973 s on 16 vCPUs (AMD EPYC).", "rev-vdW-DF2 relaxation of a slab in our DFT code (84 atoms): 28 s on 16 vCPUs (AMD EPYC).", "rev-vdW-DF2 single point on a slab in our DFT code, with a search for lower electronic states, 3 runs (84 to 88 atoms): 19 to 245 s each on 16 vCPUs (AMD EPYC).", "r²SCAN+rVV10 single point on a slab in our DFT code, with a search for lower electronic states, 2 runs (84 to 88 atoms): 89 to 241 s each on 16 vCPUs (AMD EPYC).", "optB88-vdW single point on a slab in our DFT code, with a search for lower electronic states, 2 runs (84 to 88 atoms): 42 to 227 s each on 16 vCPUs (AMD EPYC).", "RPBE single point on a slab in our DFT code, with a search for lower electronic states, 2 runs (84 to 88 atoms): 21 to 164 s each on 16 vCPUs (AMD EPYC).", "searches for saddles and their ends with a learned potential, and not DFT (88 atoms): 19 s on one shared H100.", "rev-vdW-DF2 force constants of an adsorbate by finite differences in our DFT code (88 atoms): 531 s on 16 vCPUs (AMD EPYC)."]}